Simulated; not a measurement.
{"step": "CCC(C)O* → CCCC* + O*", "face": "Ru(10-11)", "about": "Part of a network of reactions for the thermal atomic layer deposition of Ru on itself. The slab was cut from the crystal at rev-vdW-DF2's lattice (a = 2.711, c = 4.276 Å), and is 6.5 Å thick, with its lowest 50% of atoms held. In rev-vdW-DF2 its surface energy is 10% above that of the lowest face that was tried, (0001). In rev-vdW-DF2's tests of this slab with Cl, CO and an adatom, a finer k-mesh than the energies' moved an energy of adsorption by up to 0.02 eV (1.0%), a wider cell (where the site was the same) by 0.008 eV (0.4%), and more held layers by 0.09 eV (4.8%), where the percentages are of those energies' mean size.", "method": "Plane-wave PAW DFT in our DFT code. rev-vdW-DF2 made the structures and vibrations, from starts that learned potentials proposed, and r²SCAN+rVV10, optB88-vdW and RPBE are single points on those structures. optB88-vdW is close kin to rev-vdW-DF2, so their agreement shows little, and RPBE has no dispersion, so it binds large fragments too weakly. A star marks what is adsorbed. Each fragment is alone in its cell on a clean face, where a film that grows is crowded and rough. Energies are electronic, with no zero-point energy unless they say so. The slab is Ru56, with its lowest 28 atoms held, in a cell of 0.93 nm² by 22.5 Å, with a dipole correction. Its k-mesh is 2×2 shifted for structures and 3×3 for energies, which are extrapolated from a Gaussian smearing of 0.2 eV. Each energy had a search for lower electronic states. rev-vdW-DF2's also tested for a magnet, and the other methods have spin only where it found one. Wavenumbers are with the slab held still, so by the reduced mass the stretch of a bond to one of its atoms is too low, by up to about half where that atom is much the lighter. Reactants and products are each at their lowest found, and apart, from runs that aren't among those timed here. Atoms count as bonded within 1.22 times the sum of their covalent radii plus 0.1 Å, and hollows of different stacking aren't told apart.", "search": "The learned potential PET-MAD began 18 scans and 40 guesses with the bonds half made, and refined the lowest, which it also tried at 24 other places. Another learned potential climbed from 32 copies of the lowest tops. DFT tried 3 of the lowest paths, and a lower one may exist. Moves between sites and conformers are taken to be faster than the step. One calculator jumped between all these structures, which is the likely cause of any warning on its trajectory's energy.", "known_errors": ["Against 15 barriers of small molecules on Ru, Rh, Ir and NiAl, derived from measurements (three are those of functionals that match molecular beams, one of them RPBE), the mean absolute error was 0.41 eV (46% of the mean size) in rev-vdW-DF2, 0.50 (55%) in r²SCAN+rVV10, 0.35 (39%) in optB88-vdW and 0.16 (18%) in RPBE. On average rev-vdW-DF2 put the 7 from the gas 0.56 eV (77%) too low, the 5 splittings on the surface 0.29 eV (31%) too low and the 3 recombinations 0.28 eV (22%) too high. In rev-vdW-DF2, 29 differences between them of over 0.2 eV (0.87 on average) were 58% off, and 86% had the right sign. So rev-vdW-DF2 missed our pass mark (0.2 eV and 25%, with differences under 50% off and 85% right in sign). RPBE met it. Trends between faces are barely tested. No measured case had a halogen, a precursor or a large ligand, or was on Mo or a silicide.", "No measured case had B, Si, P, a bare cluster or a C–C scission, and the error in an energy of formation grows with each atom.", "A random 162 steps were searched again on PET-MAD alone, about three times as hard and from another seed. In rev-vdW-DF2 its top was over 0.1 eV lower (about 14% of a typical barrier) in 24, and that much higher in 11. Only 10 of the lower ones were converged saddles that lead to the products, and those were at most 0.5 eV lower.", "As a test of the program alone, VASP made r²SCAN+rVV10 single points on the same structures for 1099 steps of smaller fragments without spin. Its barriers differed from our DFT code's by a mean 0.004 eV (0.6% of their mean size), and by at most 0.03."], "outcome": "The top is a saddle that was converged on DFT's forces, with a negative curvature along its mode. DFT relaxations from its two sides gave the structures before and after it. Those could stop at 0.05 eV/Å, so either may be a shelf and no true minimum.", "top_above_the_reactants_eV": {"rev-vdW-DF2": 1.21, "r²SCAN+rVV10": 1.21, "optB88-vdW": 1.2, "RPBE": 1.58, "range": "0.38 eV, 29% of their mean size (0.01 eV without RPBE)"}, "reaction_energy_eV": {"rev-vdW-DF2": -0.5, "r²SCAN+rVV10": -0.64, "optB88-vdW": -0.49, "RPBE": -0.15, "range": "0.49 eV, 110% of their mean size (0.15 eV without RPBE)", "signs": "agree"}, "rates": {"about": "By transition-state theory, at kT/h over the highest in free energy of the top and the two sides, with no tunnelling, diffusion or count of equivalent paths. Where two fragments meet, a constant is per site, and is to be multiplied by both coverages. The adsorbate's atoms vibrate harmonically on a rigid slab, with imaginary modes and those under 50 cm⁻¹ raised to that, which understates the entropy of what is loosely bound.", "°C": [200, 300, 400], "forward": {"rev-vdW-DF2_zero_point_change_to_the_top_eV": -0.05, "rev-vdW-DF2_prefactor_over_the_top_at_300_°C_per_s": "9.0e+11", "log10_rate_constant_per_s": {"rev-vdW-DF2": [-0.4, 1.8, 3.3], "r²SCAN+rVV10": [-0.4, 1.7, 3.3], "optB88-vdW": [-0.3, 1.9, 3.4], "RPBE": [-4.4, -1.5, 0.5], "range": [4.1, 3.4, 2.9], "range_without_RPBE": [0.1, 0.2, 0.1]}}, "backward": {"rev-vdW-DF2_zero_point_change_to_the_top_eV": -0.02, "rev-vdW-DF2_prefactor_over_the_top_at_300_°C_per_s": "3.2e+12", "log10_rate_constant_per_s": {"rev-vdW-DF2": [-5.6, -2.4, -0.2], "r²SCAN+rVV10": [-7.0, -3.6, -1.2], "optB88-vdW": [-5.3, -2.2, 0.0], "RPBE": [-5.8, -2.6, -0.3], "range": [1.7, 1.4, 1.2], "range_without_RPBE": [1.7, 1.4, 1.2]}}}, "in_rev-vdW-DF2": {"apart": {"CCC(C)O*": "C to 4 Ru (×2); C to 2 Ru", "CCCC*": "C to 3 Ru; C to 2 Ru (×2); C to 4 Ru", "O*": "O to 3 Ru"}, "along_the_path": {"before": {"eV_against_the_top_on_the_structures_mesh": -0.8, "parting_C3–O5_Å": 1.36, "bonded": "C to 4 Ru; C to 2 Ru (×2); C to 3 Ru; O to 2 Ru"}, "top": {"eV_against_the_top_on_the_structures_mesh": 0.0, "parting_C3–O5_Å": 2.0, "bonded": "C to 4 Ru; C to 2 Ru; C to 1 Ru; C to 3 Ru; O to 2 Ru"}, "after": {"eV_against_the_top_on_the_structures_mesh": -1.08, "parting_C3–O5_Å": 3.88, "bonded": "C to 4 Ru; C to 2 Ru; C to 1 Ru; C to 3 Ru; O to 3 Ru"}}, "at_the_top": {"bonds_to_the_slab_Å": {"C1–Ru(s)": [2.06, 2.09, 2.3, 2.33], "C2–Ru(s)": [2.08, 2.17], "C3–Ru(s)": [2.15], "C4–Ru(s)": [1.96, 2.1, 2.19], "O5–Ru(s)": [1.9, 2.07]}, "own_bonds_Å": {"C1–C2": 1.41, "C2–C3": 1.38, "C3–C4": 1.37}, "bader_charge_e": -1.81, "bader_charges_e": {"C1": -0.41, "C2": -0.23, "C3": -0.05, "C4": -0.36, "O5": -0.76}, "work_function_eV": {"clean": 5.2, "with_it": 5.34}, "d_band_centre_of_the_bonded_atoms_when_clean_eV": -1.38, "largest_move_of_a_slab_atom_Å": 0.22, "wavenumbers_cm-1": "414i 210 303 313 344 361 385 425 454 497 513 545 899 1216 1425", "structure_Å": "C1 0.00 0.00 0.98; C2 0.02 1.31 1.51; C3 0.89 2.36 1.69; C4 2.08 2.89 1.25; O5 -0.08 4.09 1.44; Ru(s) 1.28 1.51 -0.25; Ru(s) 1.26 -1.17 -0.21; Ru(s) -1.48 1.51 0.08; Ru(s) -1.38 -1.23 0.07; Ru(s) 1.31 4.32 -0.09; Ru(s) 3.63 2.88 0.04; Ru(s) -1.43 4.23 0.10"}}, "run_times": ["a search for a fragment's poses with the learned potential PET-MAD (61 atoms): 457 s on 16 vCPUs (Intel Xeon).", "a search for a step's saddles with the learned potential PET-MAD (61 atoms): 330 s on 16 vCPUs (AMD EPYC).", "rev-vdW-DF2 search for a saddle and its ends in our DFT code, with the learned potential PET-MAD choosing the steps (61 atoms): 696 s on 16 vCPUs (Intel Xeon).", "rev-vdW-DF2 relaxation of a slab in our DFT code (56 atoms): 27 s on 16 vCPUs (AMD EPYC).", "rev-vdW-DF2 single point on a slab in our DFT code, with a search for lower electronic states, 3 runs (56 to 61 atoms): 19 to 463 s each on 16 vCPUs (AMD EPYC, Intel Xeon).", "r²SCAN+rVV10 single point on a slab in our DFT code, with a search for lower electronic states, 2 runs (56 to 61 atoms): 105 to 134 s each on 16 vCPUs (AMD EPYC).", "optB88-vdW single point on a slab in our DFT code, with a search for lower electronic states, 2 runs (56 to 61 atoms): 45 to 152 s each on 16 vCPUs (AMD EPYC, Intel Xeon).", "RPBE single point on a slab in our DFT code, with a search for lower electronic states, 2 runs (56 to 61 atoms): 43 to 65 s each on 16 vCPUs (Intel Xeon).", "searches for saddles and their ends with a learned potential, and not DFT (61 atoms): 12 s on one shared H100.", "rev-vdW-DF2 force constants of an adsorbate by finite differences in our DFT code (61 atoms): 334 s on 16 vCPUs (AMD EPYC)."]}